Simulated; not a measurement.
{"formula": "Sr2InBi4", "space_group": "P-4m2", "property": "plasma frequency and Fermi velocity", "method": {"name": "r²SCAN+rVV10", "program": "The DFT code and BoltzTraP2 26.3.1", "known_error": "In our tests on 28 metals, its plasma frequencies missed the measured ones by 13% in the median and were mostly too high, most of all in the magnets Fe and FeSn, at 1.7 and 2.6 times the measured."}, "caution": "Some of these results are doubtful; see the notes after them.", "structure": {"cell": {"a": 4.54, "c": 11.791}, "sites": [["Sr", "2g", 0, 0.5, 0.2605], ["In", "1a", 0, 0, 0], ["Bi", "1c", 0.5, 0.5, 0.5], ["Bi", "1d", 0, 0, 0.5], ["Bi", "2g", 0, 0.5, 0.8423]], "relaxed_in": "r²SCAN+rVV10", "starting_structure": "a calculated one from the Alexandria database"}, "values": {"plasma_frequency_eV": null, "rms_fermi_velocity_1e5_m_per_s": null, "resistivity_times_mean_free_path_1e-16_ohm_m2": null}, "ground_state": {"method": "r²SCAN+rVV10", "program": "dft", "energy_above_hull_meV_per_atom": 67, "magnetic_order": "none"}, "notes_on_the_results": {"notes": ["The sums over the Fermi surface are at 300 K, without spin–orbit coupling. The plasma frequency is Drude's, unscreened. All electrons are taken to have one mean free path λ, which isn't calculated. Correlations that make electrons heavier are left out. The figures below failed a check, so they are only a guide, and aren't given as values.", "The plasma frequency is 4.40 eV in the ab plane and 0.92 along c, with a root mean square of 3.63. The root-mean-square velocity is 5.30 × 10⁵ m/s. On their own k-mesh, these sums have 0.62 states per eV and atom at the Fermi level.", "The resistivity times λ is 16.8 × 10⁻¹⁶ Ω m² in the ab plane and 218 along c, with a harmonic mean of 24.3.", "These figures aren't settled: between the two densest k-meshes that were used, the lowest, the middle and the highest plasma frequency differ by 0.02, 0.43 and 0.43 eV, and their root mean square by 9%.", "A check of the slopes at some points suggests that the interpolation makes the plasma frequency about 6% too low.", "The remaining notes are on the crystal's structure and ground state.", "Spin–orbit coupling takes the ground state's density of states at the Fermi level from 0.62 to 0.42 per eV per atom. So large a change may come from a sharp peak, and is then unreliable."]}, "run_times": {"this_property": ["r²SCAN+rVV10 single point with band energies (7 atoms, 196 k-points, bands at 42 k-points): 22 s on 4 vCPUs (Intel Xeon).", "r²SCAN+rVV10 single point with band energies, 16 runs (7 atoms, 196 k-points): from 12 s (bands at 550 k-points) to 2.5 min (bands at 2,591 k-points) on 16 vCPUs, summing to 13 min.", "BoltzTraP2, band interpolation and Boltzmann transport, 5 runs (7 atoms, 6 bands): from 4 s (42 irreducible k-points) to 15 s (1,386 irreducible k-points) on 4 vCPUs (AMD EPYC), summing to 38 s.", "BoltzTraP2, band interpolation and Boltzmann transport, 2 runs (7 atoms, 6 bands): 64 s (3,872 irreducible k-points) and 8.3 min (10,365 irreducible k-points) on 32 vCPUs (AMD EPYC).", "Together these used 8.5 vCPU-hours."]}}